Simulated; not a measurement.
{"material": "P3₂21 SiO₂(01-11) on Im-3m Nb(100)", "what": "A dielectric film's permittivity, and the inverse capacitance of its ideal interface, calculated in r²SCAN+rVV10", "check_against_measurements": "The interface capacitance from this method failed its check against measurements, so it is only an ideal, abrupt interface's and shouldn't be taken for a real device's. On six measured capacitors it did worse than guessing, being about 60 m²/F too low for two of amorphous Al₂O₃, for which sapphire stood in, and from 7 too low to 9 too high for the others. The permittivities were far better than guessing, but also missed the bars that were set beforehand: the static one through a few crystals with soft modes, and the electronic one narrowly.", "cell": {"method": "Both lattices are from r²SCAN+rVV10 in VASP, and the electrode is strained to fit the film. This is the pair's smallest fit, whose faces needn't be those that would grow. The learned potential PET-MAD, with D3's dispersion, relaxed 32 placings and chose the endings and how the two lie. r²SCAN+rVV10 in our DFT code then relaxed the stack to 0.01 eV/Å, within any symmetry that it nearly had, and with the electrode's last 3 Å held where that potential left it. The DFT runs have no spin. It wasn't searched for unstable modes, and nothing tests whether the two would react.", "film": {"bulk_lattice_lengths_A": [4.874, 4.874, 5.383], "atoms": 63, "thickness_between_outer_atoms_A": 21.9, "plane_at_the_interface_before_relaxing": "1 O"}, "electrode": {"bulk_lattice_lengths_A": [3.294, 3.294, 3.294], "atoms": 18, "thickness_between_outer_atoms_A": 8.0, "plane_at_the_interface_before_relaxing": "3 Nb", "strain_in_the_plane": "+4.6% and −2.1%"}, "shortest_distance_across": "2.16 Å, from the electrode's Nb to the film's O"}, "with_frozen_ions": {"method": "r²SCAN+rVV10, with electrons and then holes drawn in by a charged sheet over the film. The ions are frozen.", "program": "our DFT code", "no_value": "The gate changed the filling of the film's own levels by more than our limit, which is 2% of the added carriers, with both electrons and holes. That says nothing of a real stack's leakage, since this functional's gaps are too narrow and the levels may belong to the film's cut faces."}, "bulk_crystal": {"method": "The dielectric response of the film's bulk crystal in r²SCAN+rVV10, along the film's normal, at 0 K and in a fixed cell", "program": "our DFT code", "known_error": "Against measurements, the electronic value was 5% too high on average (41 crystals). The static one was a median of 5% off (43), but up to 60% too high where a mode is soft, and over three times too high in rutile.", "pressure_at_this_lattice_GPa": -0.2, "static_permittivity": 4.59, "electronic_permittivity": 2.44}, "structure": {"about": "As relaxed above. The first 63 atoms are the film's.", "cell_in_the_plane_A": [[4.874, 0.0], [2.437, 6.84]], "symbols": "O Si O O Si O O Si O O Si O O Si O O Si O O Si O O Si O O Si O O Si O O Si O O Si O O Si O O Si O O Si O O Si O O Si O O Si O O Si O O Si O O Si O Nb Nb Nb Nb Nb Nb Nb Nb Nb Nb Nb Nb Nb Nb Nb Nb Nb Nb", "positions_A": "3.55 1.28 37.40; 1.26 3.16 35.65; 4.13 6.10 36.73; 2.22 4.24 36.30; 2.64 0.58 36.40; 4.64 3.62 35.75; 1.54 1.63 35.60; 3.64 4.89 35.86; 3.39 -0.02 35.00; 3.42 5.29 34.28; 3.47 0.45 33.49; 1.58 3.46 33.68; 4.48 1.71 33.29; 2.48 4.81 33.10; 2.08 0.93 32.81; 6.37 5.98 32.62; 1.04 2.13 32.74; 3.33 4.33 31.83; 0.93 2.65 31.21; 3.46 4.79 30.27; 4.04 0.94 30.23; 4.46 6.06 30.09; 4.94 2.24 29.90; 2.02 5.20 29.69; 4.01 3.50 29.48; 5.91 6.46 29.49; 1.05 1.95 28.65; 5.83 6.78 27.91; 1.04 2.26 27.06; 4.01 5.21 26.90; 1.99 3.53 26.76; 4.93 6.50 26.60; 4.43 2.61 26.54; 1.56 0.94 26.29; 3.47 3.86 26.21; 5.89 6.26 25.32; 3.44 4.10 24.61; 5.92 6.49 23.72; 1.58 2.56 23.57; 4.44 0.90 23.36; 2.51 3.85 23.32; 4.44 6.81 23.15; 6.45 5.13 23.02; 1.05 1.23 22.82; 3.47 3.61 22.05; 1.05 1.50 21.22; 3.46 3.88 20.46; 6.42 6.83 20.41; 4.40 5.16 20.15; 4.90 1.25 19.98; 1.97 4.23 19.95; 3.99 2.56 19.73; 5.89 5.50 19.66; 0.79 0.92 18.60; 5.91 5.85 18.08; 1.13 1.27 17.06; 4.13 4.16 17.15; 2.29 2.38 17.08; 5.05 5.44 16.79; 4.71 1.77 16.18; 4.11 6.73 16.33; 3.47 3.02 16.13; 5.96 5.24 15.48; 2.30 1.90 6.00; 4.74 1.90 7.44; 2.30 1.91 9.06; 4.74 1.90 10.77; 2.28 1.89 12.40; 4.64 1.91 13.86; 4.74 4.18 6.00; 2.30 4.18 7.44; 4.73 4.19 9.05; 2.28 4.17 10.78; 4.72 4.16 12.33; 2.26 4.21 13.98; 7.17 6.46 6.00; 4.74 6.46 7.44; 7.17 6.45 9.06; 4.73 6.46 10.78; 2.30 6.46 12.34; 4.86 6.33 13.95"}, "run_times": ["structure search with the learned potential PET-MAD and D3 (81 atoms): 301 s on 16 vCPUs (AMD EPYC).", "r²SCAN+rVV10 relaxation of the stack in our DFT code (81 atoms): 331 s on 16 vCPUs (AMD EPYC).", "r²SCAN+rVV10 gating of the stack with frozen ions in our DFT code, 2 runs (81 atoms): 306 to 314 s each on 16 vCPUs (AMD EPYC).", "r²SCAN+rVV10 dielectric response of the bulk crystal in our DFT code (9 atoms): 28 s on 16 vCPUs (AMD EPYC)."]}